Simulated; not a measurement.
{"formula": "NaGaHfCl6", "space_group": "P-31c", "property": "band gap", "method": {"name": "HSE06, without phonons or spin–orbit coupling, but for the values that name the coupling", "program": "dft", "known_error": "In our tests on 31 oxides and halides of Zn, Cd, Ga, In, Ge, Sn or Sb, HSE06's gap was nearly always narrower than the measured one, by 0.55 eV on average."}, "notes": ["The change that spin–orbit coupling makes to the gap is from HSE06 made self-consistent with it."], "structure": {"cell": {"a": 6.826, "c": 12.107}, "sites": [["Na", "2c", "1/3", "2/3", 0.25], ["Ga", "2b", 0, 0, 0], ["Hf", "2d", "2/3", "1/3", 0.25], ["Cl", "12i", 0.0328, 0.3806, 0.6325]], "relaxed_in": "r²SCAN+rVV10", "starting_structure": "a calculated one from the Alexandria database"}, "values": {"band_gap_eV": 3.6, "gap_type": "indirect", "valence_top_at": "Γ", "conduction_bottom_at": "M", "least_direct_gap_eV": 3.9, "least_direct_gap_at": "Γ", "band_gap_with_spin_orbit_eV": 3.58, "least_direct_gap_with_spin_orbit_eV": 3.84}, "ground_state": {"method": "r²SCAN+rVV10", "program": "dft", "energy_above_hull_meV_per_atom": 43, "band_gap_eV": 2.92, "band_gap_with_spin_orbit_eV": 2.88, "magnetic_order": "none"}, "run_times": {"this_property": ["HSE06 single point with band energies (18 atoms, 32 k-points, bands at 1 k-point): 32 s on 16 vCPUs (Intel Xeon).", "HSE06 single point (18 atoms, 12 k-points): 14 s on 16 vCPUs (Intel Xeon).", "HSE06+SOC single point (18 atoms, 12 k-points): 72 s on 16 vCPUs (Intel Xeon).", "Together these used 31 vCPU-minutes."]}}